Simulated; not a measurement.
{"material": "R-3c Ni₃C(10-14) on Fd-3m TiW(100) [bcc (100)]", "family": "joints between two conductors", "design": {"substrate": "TiW", "film": "Ni3C", "fit": 1}, "method": "One abrupt interface between two stoichiometric slabs in vacuum, at 0 K, with the film strained to the substrate. Indices are on the axes of each space group's standard setting. Each crystal was relaxed beforehand in r²SCAN+rVV10 in VASP. The learned potential PET-MAD ranked its faces and endings, and with D3 chose the arrangement, and but for magnetic metals and some other magnets set the film's thinning and inner displacements and each slab's far face, which DFT holds as they are. r²SCAN+rVV10 in our DFT code (PAW, 480 eV, dipole correction) relaxed up to 6 Å on each side of the interface, and the same atoms of each slab alone, for up to three pairs of endings. The values are those of the pair with the highest work of separation less the cost of its two cuts, which is the potential's less what the bare slabs gain in DFT.", "check_against_measurements": {"summary": "The works were compared with published values for 30 pairs. The 6 pairs of solid elements, whose values rest on estimated surface energies, were 0.27 J/m² off (root mean square), but the 24 of a metal on a carbide, nitride or boride, mostly measured as liquid drops and then raised by 28% (the median by which the solid metals' calculated surface energies exceed their liquids' measured surface tensions), were 1.3 J/m² too high on average, and their differences hardly beat predicting none (1.15 against 1.26 J/m²). The work functions of 41 faces, nearly all of elements, were 0.31 eV off, and 0.11 eV too low on average. Works between other compounds, and the distance, are unchecked. About a fifth of the library was added after this comparison: most of its magnets, ordered alloys and semimetals, every crystal of over 24 atoms, and those with Pr, Nd or a noble gas.", "properties": {"work of separation": {"bar": "missed, with an error in a change of 1.18 J/m², against a bar of 0.45 and 1.44 for predicting no change", "least_change_taken_as_resolved": "1.45 J/m²"}, "contact potential": {"bar": "missed, with an error in a change of 0.41 eV, against a bar of 0.30 and 0.82 for predicting no change", "least_change_taken_as_resolved": "0.45 eV"}}}, "warnings": ["TiW is a small ordered cell, which stands for a crystal whose mixed atoms are usually disordered.", "Nothing tests how far the two crystals would react in time, or whether this interface could be grown. Other faces, endings or oxygen contents can give very different values."], "caution": "Some of these results are doubtful; see the notes after them.", "substrate": {"formula": "TiW", "space_group": "Fd-3m", "lattice_lengths_A": [6.341, 6.341, 6.341], "face": "(100)", "cells_in_the_ending": 1, "outer_planes_before_relaxing": "TiW, TiW at 1.6 Å", "on_the_relaxed_bare_face": "each element's outermost atom lies at a depth of 0.0 Å for Ti and 0.2 Å for W", "bare_work_function_eV": 3.83}, "film": {"formula": "Ni3C", "space_group": "R-3c", "lattice_lengths_A": [4.548, 4.548, 12.779], "face": "(10-14)", "cells_in_the_ending": 1, "outer_planes_before_relaxing": "Ni₂, Ni₂ at 0.9 Å, Ni₂C₂ at 1.7 Å, Ni₂ at 2.5 Å", "on_the_relaxed_bare_face": "each element's outermost atom lies at a depth of 0.0 Å for Ni and 1.4 Å for C", "note": "The lattice lengths are the unstrained crystal's, and the bare levels the strained film's.", "bare_work_function_eV": 4.37}, "fit": "2 cells of Ni₃C(10-14) on 3 of TiW(100), with [1-210] along [011], in 60.3 Å² and 128 atoms; the film is strained by −0.5% and −1.4% in the plane and +1.3% along its normal", "values": {"work_of_separation_J_per_m2": 5.22, "shortest_distance_across_A": 2.24, "contact_potential_eV": 0.54}, "standard_errors": {"work_of_separation_J_per_m2": 0.22, "contact_potential_eV": 0.55, "shortest_distance_across_A": 0.11}, "definitions": {"work_of_separation_J_per_m2": "The energy to part the interface into two relaxed slabs, with the film still strained.", "shortest_distance_across_A": "The shortest distance between an atom of the substrate and one of the film.", "contact_potential_eV": "The film's work function less the substrate's, on the bare faces that join.", "standard_errors": "Rough allowances for tied endings, a field in a slab, charge in r²SCAN's bands or a semimetal's gap on the k-mesh. They aren't statistical, and leave out the method's own error."}, "search": ["the learned potential PET-MAD, with D3's dispersion, relaxed 30 placings of 3 pairs of endings, and has a work of separation of 5.61 J/m² for this one", "TiW ends, before relaxing and in one cell of its face, in TiW, TiW at 1.6 Å", "Ni₃C ends, before relaxing and in one cell of its face, in Ni₂, Ni₂ at 0.9 Å, Ni₂C₂ at 1.7 Å, Ni₂ at 2.5 Å", "TiW's indices are on its ordered cell's axes, and its (100) is the (100) face of its parent bcc"], "other_endings": ["in the same DFT with Ni₃C ending in Ni₂C₂, Ni₂ at 0.8 Å, Ni₂ at 1.7 Å, Ni₂C₂ at 2.5 Å, which ranks 0.00 J/m² behind: contact potential +1.64 eV and work of separation 5.21 J/m², with a bare work function of 5.47 eV for Ni₃C and C–W nearest across (its joined cell's furthest atom, of Ni, moved 2.00 Å; less sure, for a rearranged joined cell and the start of a reaction or of mixing)", "in the same DFT with Ni₃C ending in Ni₂, Ni₂C₂ at 0.8 Å, Ni₂ at 1.6 Å, Ni₂ at 2.5 Å, which ranks 0.24 J/m² behind: contact potential +0.94 eV and work of separation 4.78 J/m², with a bare work function of 4.76 eV for Ni₃C and C–W nearest across (its joined cell's furthest atom, of Ni, moved 1.41 Å; less sure, for a rearranged joined cell)", "another pair of endings ties with the first, in this ranking or in the potential's alone, so its values could have come first"], "bonding": "shortest distance across 2.24 Å (C–Ti, the film's atom first); contacts within 1.17 times their covalent radii and 0.7 Å of both atoms' shortest: C–Ti 1.7 per nm² at 2.24 Å, Ni–Ti 29.8 per nm² at 2.41–3.04 Å, Ni–W 24.9 per nm² at 2.43–2.97 Å", "structure": {"cell_A": [[4.484, 0.0, 0.0], [0.0, 13.452, 0.0], [0.0, 0.0, 38.4]], "symbols": "Ti W Ti W Ti W Ti W Ti W Ti W Ti W Ti W Ti W Ti W Ti W Ti W Ti W Ti W Ti W Ti W Ti W Ti W Ti W Ti W Ti W Ti W Ti W Ti W Ni Ni C C Ni Ni Ni Ni Ni Ni C C Ni Ni Ni Ni Ni Ni C C Ni Ni Ni Ni Ni Ni C C Ni Ni Ni Ni Ni Ni C C Ni Ni Ni Ni Ni Ni C C Ni Ni Ni Ni Ni Ni C C Ni Ni Ni Ni Ni Ni C C Ni Ni Ni Ni Ni Ni C C Ni Ni Ni Ni Ni Ni C C Ni Ni Ni Ni", "substrate_atoms": 48, "positions_from_the_learned_potential_A": [[2.25, 0.0, 7.24], [4.48, 2.24, 7.49], [2.24, 2.24, 8.82], [0.0, 13.45, 8.84], [4.48, 2.24, 10.41], [2.24, 13.45, 10.45], [0.0, 0.0, 12.02], [2.24, 2.24, 12.02], [2.25, 13.43, 13.59], [4.48, 2.21, 13.59], [2.24, 2.18, 15.19], [0.03, 13.41, 15.17], [4.48, 2.13, 16.71], [2.28, 13.44, 16.83], [0.2, 13.34, 18.98], [2.23, 2.21, 18.22], [2.25, 4.48, 7.24], [4.48, 6.73, 7.49], [2.24, 6.72, 8.82], [0.0, 4.48, 8.84], [4.48, 6.73, 10.41], [2.24, 4.48, 10.45], [0.0, 4.48, 12.02], [2.24, 6.73, 12.02], [2.23, 4.48, 13.57], [4.48, 6.76, 13.58], [2.23, 6.77, 15.15], [4.45, 4.47, 15.1], [4.48, 6.77, 16.67], [2.18, 4.47, 16.61], [4.31, 4.52, 18.17], [2.3, 6.72, 18.16], [2.25, 8.97, 7.24], [4.48, 11.21, 7.49], [2.24, 11.21, 8.82], [0.0, 8.97, 8.84], [4.48, 11.21, 10.41], [2.24, 8.97, 10.45], [4.48, 8.97, 12.02], [2.24, 11.21, 12.02], [2.24, 9.0, 13.6], [0.01, 11.22, 13.61], [2.26, 11.25, 15.28], [4.48, 9.02, 15.2], [0.03, 11.27, 16.91], [2.23, 9.03, 16.79], [4.42, 8.88, 18.48], [2.27, 11.31, 18.35], [1.76, 3.62, 31.02], [0.41, 0.26, 31.02], [1.13, 5.32, 31.16], [1.04, 1.96, 31.16], [4.04, 2.66, 30.35], [2.61, 6.03, 30.35], [0.33, 4.96, 29.54], [1.84, 1.59, 29.54], [4.11, 0.61, 28.64], [2.53, 3.98, 28.64], [3.32, 2.29, 28.67], [3.33, 5.66, 28.67], [1.81, 6.36, 27.85], [0.35, 3.0, 27.85], [2.59, 1.93, 26.99], [4.05, 5.29, 26.99], [1.87, 4.31, 26.17], [0.29, 0.95, 26.17], [1.08, 6.0, 26.17], [1.08, 2.63, 26.17], [4.05, 3.32, 25.34], [2.6, 6.68, 25.34], [0.35, 5.6, 24.5], [1.82, 2.24, 24.48], [4.12, 1.27, 23.68], [2.55, 4.62, 23.75], [3.31, 2.93, 23.61], [3.3, 6.34, 23.73], [1.87, 0.23, 22.76], [0.37, 3.56, 22.84], [2.6, 2.64, 21.85], [4.02, 6.08, 22.11], [1.76, 5.06, 21.53], [0.4, 1.55, 21.34], [1.02, 6.74, 21.28], [1.03, 3.33, 20.97], [3.99, 4.34, 20.6], [2.62, 0.61, 20.12], [0.24, 6.55, 19.55], [1.87, 4.29, 19.38], [1.76, 10.35, 31.02], [0.41, 6.98, 31.02], [1.13, 12.05, 31.16], [1.04, 8.68, 31.16], [4.04, 9.39, 30.35], [2.61, 12.75, 30.35], [0.33, 11.68, 29.54], [1.84, 8.32, 29.54], [4.11, 7.34, 28.64], [2.53, 10.7, 28.64], [3.32, 9.02, 28.67], [3.33, 12.38, 28.67], [1.81, 13.08, 27.85], [0.35, 9.72, 27.85], [2.59, 8.65, 26.99], [4.05, 12.02, 26.99], [1.87, 11.04, 26.17], [0.29, 7.68, 26.17], [1.08, 12.72, 26.17], [1.08, 9.36, 26.17], [4.05, 10.04, 25.34], [2.6, 13.41, 25.34], [0.38, 12.35, 24.47], [1.82, 9.05, 24.49], [4.1, 8.04, 23.72], [2.56, 11.39, 23.62], [3.36, 9.73, 23.64], [3.37, 13.04, 23.62], [1.77, 7.1, 22.97], [0.38, 10.41, 22.75], [2.57, 9.34, 22.01], [4.14, 12.67, 21.89], [2.03, 11.69, 20.95], [0.23, 8.45, 21.15], [1.16, 13.34, 21.03], [1.13, 10.06, 21.05], [4.38, 10.9, 19.88], [2.6, 7.18, 20.54], [4.44, 2.4, 19.29], [2.11, 9.25, 19.6]], "relaxed_positions_A": [[2.25, 0.0, 7.24], [4.48, 2.24, 7.49], [2.24, 2.24, 8.82], [0.0, 13.45, 8.84], [4.48, 2.24, 10.41], [2.24, 13.45, 10.45], [0.0, 0.0, 12.02], [2.24, 2.24, 12.02], [2.24, 13.42, 13.6], [4.48, 2.21, 13.58], [2.23, 2.18, 15.18], [0.01, 13.41, 15.15], [4.47, 2.02, 16.74], [2.27, 13.44, 16.8], [0.22, 13.27, 19.07], [2.2, 2.17, 18.23], [2.25, 4.48, 7.24], [4.48, 6.73, 7.49], [2.24, 6.72, 8.82], [0.0, 4.48, 8.84], [4.48, 6.73, 10.41], [2.24, 4.48, 10.45], [0.0, 4.48, 12.02], [2.24, 6.73, 12.02], [2.23, 4.47, 13.55], [4.48, 6.74, 13.56], [2.23, 6.76, 15.15], [4.46, 4.45, 15.12], [4.48, 6.77, 16.67], [2.16, 4.45, 16.62], [4.27, 4.5, 18.16], [2.29, 6.71, 18.14], [2.25, 8.97, 7.24], [4.48, 11.21, 7.49], [2.24, 11.21, 8.82], [0.0, 8.97, 8.84], [4.48, 11.21, 10.41], [2.24, 8.97, 10.45], [4.48, 8.97, 12.02], [2.24, 11.21, 12.02], [2.24, 9.02, 13.61], [0.0, 11.22, 13.62], [2.26, 11.24, 15.3], [4.48, 9.03, 15.23], [0.03, 11.31, 16.92], [2.24, 9.01, 16.8], [4.44, 8.86, 18.48], [2.28, 11.36, 18.35], [1.77, 3.65, 31.05], [0.42, 0.28, 31.05], [1.15, 5.35, 31.19], [1.05, 1.99, 31.19], [4.06, 2.69, 30.38], [2.62, 6.05, 30.38], [0.35, 4.98, 29.57], [1.85, 1.62, 29.57], [4.13, 0.64, 28.67], [2.55, 4.0, 28.67], [3.34, 2.32, 28.7], [3.35, 5.68, 28.7], [1.83, 6.38, 27.88], [0.37, 3.02, 27.88], [2.61, 1.96, 27.02], [4.07, 5.32, 27.02], [1.89, 4.34, 26.2], [0.31, 0.98, 26.2], [1.1, 6.02, 26.2], [1.1, 2.66, 26.2], [4.06, 3.34, 25.37], [2.62, 6.71, 25.37], [0.36, 5.63, 24.53], [1.83, 2.26, 24.5], [4.14, 1.29, 23.71], [2.56, 4.64, 23.78], [3.32, 2.96, 23.65], [3.32, 6.35, 23.76], [1.87, 0.25, 22.81], [0.39, 3.58, 22.88], [2.62, 2.64, 21.89], [4.03, 6.06, 22.12], [1.81, 5.05, 21.55], [0.43, 1.57, 21.35], [1.03, 6.72, 21.3], [1.07, 3.33, 21.02], [4.03, 4.3, 20.6], [2.63, 0.62, 20.16], [0.24, 6.52, 19.56], [1.87, 4.31, 19.37], [1.77, 10.37, 31.05], [0.42, 7.01, 31.05], [1.15, 12.08, 31.19], [1.05, 8.71, 31.19], [4.06, 9.41, 30.38], [2.62, 12.78, 30.38], [0.35, 11.71, 29.57], [1.85, 8.35, 29.57], [4.13, 7.37, 28.67], [2.55, 10.73, 28.67], [3.34, 9.05, 28.7], [3.35, 12.41, 28.7], [1.83, 13.11, 27.88], [0.37, 9.75, 27.88], [2.61, 8.68, 27.02], [4.07, 12.04, 27.02], [1.89, 11.07, 26.2], [0.31, 7.7, 26.2], [1.1, 12.75, 26.2], [1.1, 9.39, 26.2], [4.06, 10.07, 25.37], [2.62, 13.43, 25.37], [0.4, 12.37, 24.49], [1.83, 9.08, 24.51], [4.12, 8.05, 23.74], [2.58, 11.4, 23.66], [3.38, 9.74, 23.67], [3.38, 13.06, 23.65], [1.78, 7.1, 22.98], [0.4, 10.42, 22.78], [2.59, 9.33, 22.04], [4.13, 12.68, 21.93], [2.03, 11.68, 20.94], [0.24, 8.43, 21.15], [1.18, 13.33, 21.1], [1.14, 10.05, 21.09], [4.36, 10.85, 19.92], [2.59, 7.18, 20.53], [4.4, 2.36, 19.3], [2.16, 9.29, 19.62]], "largest_force_eV_per_A": 0.029}, "notes_on_the_results": {"warnings": ["The joined cell has rearranged, moving an atom of Ni in Ni₃C by 2.8 Å, and another search could end elsewhere."]}, "run_times": ["structure search with the learned potential PET-MAD and D3 (128 atoms): 335 s on 16 vCPUs (AMD EPYC).", "r²SCAN+rVV10 relaxation of a slab in our DFT code, 7 runs (48 to 128 atoms): 79 to 465 s each on 16 vCPUs (AMD EPYC).", "r²SCAN+rVV10 single point of a slab in our DFT code, 3 runs (128 atoms): 197 to 307 s each on 60 vCPUs (AMD EPYC, Intel Xeon).", "r²SCAN+rVV10 single point of a slab in our DFT code, 4 runs (48 to 80 atoms): 102 to 217 s each on 16 vCPUs (AMD EPYC, Intel Xeon)."]}